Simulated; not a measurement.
{"formula": "SmPO4", "space_group": "P6_422", "property": "electric field gradients and quadrupole couplings", "method": {"name": "r²SCAN", "program": "our DFT code", "known_error": "In our tests on 74 crystals, 83 quadrupole couplings of various elements lay typically 10% from the measured ones, and within 25% four times in five, though small ones can be far off."}, "notes": ["The gradients are for atoms at rest. Vzz is the tensor's principal value of largest size. A coupling is the size of eQVzz/h, for the isotope's tabulated quadrupole moment Q (Stone, IAEA, INDC(NDS)-0833, 2021).", "Any hyperfine field from the 4f moments of Sm is left out.", "The remaining notes are on the crystal's structure and ground state.", "A real form can lie above another if it is made at high pressure or temperature. DFT can also misrank two forms, as r²SCAN puts rutile above anatase, and hcp Co above bcc.", "Sm is calculated as trivalent, with its 4f electrons held in the core, so their moment and levels are left out. Its PAW file is pslibrary's, regenerated with an added f projector that was set by agreement with VASP.", "Sm's empty 4f level may really lie below the conduction band, and narrow the gap.", "The gap in r²SCAN is usually too narrow, unless a real 4f level lies inside it."], "structure": {"cell": {"a": 7.033, "c": 6.299}, "sites": [["Sm", "3c", 0.5, 0, 0], ["P", "3d", 0.5, 0, 0.5], ["O", "12k", 0.1382, 0.4454, 0.6832]], "relaxed_in": "r²SCAN", "starting_structure": "a measured one from the Crystallography Open Database"}, "values": {"sites": {"Sm": {"Vzz_1e21_V_per_m2": null}, "P": {"Vzz_1e21_V_per_m2": -0.67, "asymmetry": 0.35}, "O": {"Vzz_1e21_V_per_m2": 7.44, "asymmetry": 0.28, "Vzz_axis": "towards a neighbouring P", "isotope": "17O", "quadrupole_coupling_size_MHz": 4.61, "highest_NQR_line_MHz": 1.36}}}, "ground_state": {"method": "r²SCAN", "program": "our DFT code", "energy_above_hull_meV_per_atom": 28, "magnetic_order_without_4f_moments": "none"}, "notes_on_the_results": {"notes": ["In 10²¹ V/m², Vzz comes out as −16.6 (asymmetry 0.11) at Sm. That isn't given as a value, since the 4f electrons are frozen as a round shell, which leaves out their own gradient.", "By Löwdin's projections, O's p orbital along the axis of Vzz holds 1.56 electrons, and the two across it 1.76 each on average. These counts move charge from anions to cations, so they compare only between sites with like neighbours, and to about 0.03 electron. In our tests an imbalance of under 0.2 electron followed the gradient poorly.", "The remaining notes are on the crystal's structure and ground state.", "The crystal's relaxation began in space group P3_121 with 18 atoms in the primitive cell, and ended within 0.03 Å of the higher symmetry of space group P6_422.", "The crystal lies 28 meV per atom above another structure of this formula, a measured one (COD 9001651) in space group P2_1/c."]}, "run_times": {"this_property": ["Our DFT code, r²SCAN single point with electric field gradients (18 atoms, 162 k-points): 19 s on 4 vCPUs (AMD EPYC).", "Our DFT code, r²SCAN single point (18 atoms, 162 k-points): 29 s on 4 vCPUs (AMD EPYC).", "Together these used 3.2 vCPU-minutes."]}}